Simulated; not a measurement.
{"material": "amorphous Sn₅₈Al₂₁In₂₁ oxide", "family": "amorphous oxide semiconductors", "design": {"base": "Sn", "second": "In", "second_percent": 21, "third": "Al", "third_percent": 21, "fourth": null, "fourth_percent": 0}, "nominal_atomic_percent": {"Al": 7.53, "In": 7.53, "O": 64.16, "Sn": 20.79}, "method": "One cell of this glass, which learned potentials quenched from the melt and DFT then relaxed. One cell's values scatter about the glass's. Springs kept the hot anions from pairing. So fast a quench leaves more disorder than a real glass has, and the composition may really crystallise or unmix. VASP then calculated the cells in r²SCAN+rVV10 at one k-point, without spin. A cell counts as relaxed if no force is over 0.15 eV/Å. A learned potential proposes how the ions follow a strain or a field, and directions in which it slides are pinned. That can leave one cell's modulus a fifth too high. The moduli are Voigt's averages, an upper bound. Neighbours are counted within 1.32 times the cation's usual distance to its three nearest anions, and their means are over the cations. The mean bond length averages each kind of bond's median. The formation energy is from the elements' crystals and molecules, whose runs had their own cutoff and k-meshes, with no correction. The electrons' responses are plain r²SCAN's. The spectrum is of independent electrons on a finer mesh, with the empty bands raised by HSE06's shift. Tauc's line is fitted where α is 30,000 to 200,000 per cm, and no gap is given where it ends well below the cells' lowest transitions. The index is at 633 nm, from ε∞ in a finite field, with that spectrum's dispersion.", "check_against_measurements": {"summary": "Against measurements on dense films and bulk glasses of oxides and oxynitrides, this method's mean error, and its root-mean-square error in a change, were: density 1% low and 5% (45 cases); Young's modulus 18% low and 21% (29 cases); index 1% high and 3% (34 cases); dielectric constant κ 3% low and 37% (76 cases); Tauc gap 13% low and 23% (31 cases, and 1 with no value). Over amorphous materials of all sorts, they were 1% high and 2% for 50 bond lengths, and 1% high and 13% for 53 coordination numbers. No formation energy or thermal conductivity was compared.", "properties": {"density": {"bar": "met", "least_change_taken_as_resolved": "12%"}, "Young's modulus": {"bar": "missed, with an error in a change of 21% (23% among films), against a bar of 11% and 64% for predicting no change", "least_change_taken_as_resolved": "26%"}, "refractive index": {"bar": "missed, with an error in a change of 4.1% among films, against a bar of 3.5% and 19% for predicting no change", "least_change_taken_as_resolved": "7%"}, "dielectric constant κ": {"bar": "missed, with an error in a change of 37% (45% among films), against a bar of 15% and 90% for predicting no change", "least_change_taken_as_resolved": "57%"}, "mean bond length": {"bar": "missed, with an error in a change of 2.7% among films, against a bar of 2% and 22% for predicting no change", "least_change_taken_as_resolved": "4%"}, "mean coordination number": {"bar": "missed, with an error in a change of 13% (15% among films), against a bar of 10% and 69% for predicting no change", "least_change_taken_as_resolved": "17%"}}}, "atoms_in_the_cell": {"Al": 8, "In": 8, "O": 66, "Sn": 21}, "density_g_per_cm3": 5.809, "youngs_modulus_gpa": 116.494, "mean_coordination": 5.432, "mean_bond_length_angstrom": 2.043, "formation_energy_ev_per_atom": -2.014, "bulk_modulus_gpa": 103.681, "shear_modulus_gpa": 44.371, "failures": [], "structure_from_the_learned_potential": {"cubic_cell_side_angstrom": 11.043, "positions_angstrom": {"Al": [[10.342, 4.079, 5.259], [9.109, 8.048, 8.566], [5.723, 8.795, 1.804], [8.828, 1.92, 7.17], [3.95, 10.498, 7.018], [6.845, 2.646, 2.633], [5.206, 9.352, 4.459], [7.597, 6.877, 0.134]], "In": [[6.175, 5.632, 2.924], [8.629, 10.525, 10.268], [9.719, 4.88, 7.937], [0.394, 7.731, 2.685], [0.581, 7.074, 6.227], [5.84, 1.536, 8.744], [0.227, 10.749, 0.786], [2.576, 8.743, 0.372]], "O": [[9.748, 3.402, 1.05], [0.185, 0.981, 2.371], [2.426, 2.926, 8.079], [7.257, 5.527, 4.746], [0.387, 3.573, 6.519], [5.121, 7.398, 2.599], [4.712, 9.874, 0.801], [7.933, 1.306, 2.086], [2.865, 0.32, 5.834], [4.01, 10.327, 3.448], [6.544, 8.109, 5.061], [2.763, 9.185, 7.642], [10.744, 3.867, 3.574], [4.319, 5.296, 4.097], [8.97, 9.184, 4.428], [7.037, 2.089, 7.175], [3.8, 5.39, 8.915], [4.175, 8.075, 10.175], [1.82, 10.459, 10.138], [9.691, 6.751, 3.511], [3.531, 4.052, 1.806], [0.157, 9.107, 6.62], [1.324, 2.378, 10.708], [3.974, 0.838, 8.223], [6.432, 9.792, 3.046], [7.895, 6.194, 1.712], [2.898, 1.654, 3.15], [5.186, 4.231, 6.953], [5.363, 1.819, 1.964], [3.895, 1.498, 10.948], [10.814, 4.822, 9.749], [6.66, 0.205, 10.14], [9.427, 2.834, 8.598], [6.32, 4.043, 1.589], [8.36, 7.899, 6.912], [6.418, 5.982, 10.347], [2.391, 6.308, 6.958], [9.024, 7.137, 10.191], [7.595, 4.957, 7.603], [5.447, 10.26, 5.962], [10.501, 6.9, 8.191], [1.086, 0.688, 8.028], [5.365, 7.104, 7.715], [9.118, 0.706, 4.202], [1.613, 7.698, 9.555], [5.902, 3.025, 4.242], [10.065, 0.9, 10.538], [10.133, 9.395, 9.198], [3.883, 8.299, 5.049], [2.18, 10.503, 1.704], [10.962, 6.066, 1.271], [5.19, 9.734, 8.225], [9.165, 9.92, 1.22], [8.892, 3.175, 5.851], [9.951, 5.725, 5.888], [8.298, 3.608, 3.176], [5.568, 3.37, 9.72], [0.402, 8.572, 0.669], [2.876, 3.32, 5.467], [1.371, 6.698, 4.343], [9.41, 0.318, 6.969], [0.588, 9.579, 3.937], [2.444, 7.515, 2.048], [6.83, 8.457, 0.494], [0.555, 0.999, 5.027], [7.521, 8.959, 8.965]], "Sn": [[10.261, 10.488, 5.387], [6.446, 8.688, 7.011], [3.939, 0.468, 1.751], [4.798, 3.277, 0.525], [9.516, 5.084, 2.27], [3.859, 3.343, 3.683], [8.281, 10.476, 2.895], [5.876, 5.248, 8.667], [11.024, 6.78, 10.423], [5.74, 9.385, 10.061], [1.612, 1.91, 6.456], [2.444, 1.346, 9.492], [0.923, 9.72, 8.425], [3.189, 4.482, 7.143], [8.405, 7.216, 4.987], [6.919, 3.843, 5.903], [3.298, 6.996, 3.75], [2.03, 10.978, 3.911], [3.411, 7.384, 8.435], [9.76, 2.161, 2.785], [10.52, 2.866, 10.327]]}}, "structure_relaxed_by_dft": {"cubic_cell_side_angstrom": 11.021, "positions_angstrom": {"Al": [[10.327, 4.08, 5.254], [9.1, 8.029, 8.549], [5.707, 8.789, 1.799], [8.808, 1.902, 7.157], [3.937, 10.469, 6.995], [6.829, 2.638, 2.623], [5.203, 9.352, 4.45], [7.586, 6.868, 0.135]], "In": [[6.168, 5.627, 2.922], [8.609, 10.51, 10.241], [9.699, 4.872, 7.923], [0.392, 7.716, 2.685], [0.585, 7.061, 6.22], [5.815, 1.542, 8.708], [0.219, 10.717, 0.783], [2.574, 8.722, 0.372]], "O": [[9.711, 3.39, 1.048], [0.179, 0.967, 2.373], [2.444, 2.913, 8.069], [7.237, 5.514, 4.747], [0.395, 3.589, 6.524], [5.115, 7.396, 2.607], [4.706, 9.869, 0.792], [7.915, 1.301, 2.071], [2.856, 0.323, 5.822], [4.001, 10.31, 3.437], [6.534, 8.093, 5.044], [2.743, 9.162, 7.625], [10.731, 3.861, 3.572], [4.307, 5.29, 4.099], [8.957, 9.154, 4.403], [7.02, 2.074, 7.143], [3.798, 5.367, 8.909], [4.176, 8.054, 10.16], [1.821, 10.437, 10.114], [9.671, 6.731, 3.502], [3.516, 4.061, 1.801], [0.15, 9.095, 6.6], [1.322, 2.391, 10.689], [3.959, 0.807, 8.222], [6.414, 9.79, 3.041], [7.886, 6.182, 1.709], [2.885, 1.659, 3.143], [5.178, 4.2, 6.935], [5.346, 1.823, 1.951], [3.874, 1.512, 10.928], [10.797, 4.809, 9.733], [6.643, 0.21, 10.1], [9.406, 2.82, 8.579], [6.309, 4.041, 1.579], [8.349, 7.879, 6.901], [6.397, 5.992, 10.32], [2.398, 6.294, 6.938], [9.013, 7.109, 10.167], [7.586, 4.945, 7.586], [5.453, 10.261, 5.951], [10.497, 6.893, 8.173], [1.063, 0.7, 8.012], [5.362, 7.07, 7.686], [9.084, 0.709, 4.202], [1.631, 7.647, 9.548], [5.883, 3.007, 4.23], [10.046, 0.899, 10.521], [10.118, 9.376, 9.188], [3.876, 8.305, 5.062], [2.169, 10.487, 1.696], [10.956, 6.038, 1.274], [5.157, 9.677, 8.198], [9.15, 9.894, 1.213], [8.889, 3.163, 5.843], [9.921, 5.723, 5.873], [8.273, 3.601, 3.184], [5.585, 3.367, 9.703], [0.398, 8.542, 0.662], [2.866, 3.32, 5.453], [1.373, 6.681, 4.342], [9.362, 0.285, 6.961], [0.585, 9.556, 3.933], [2.449, 7.52, 2.06], [6.822, 8.446, 0.496], [0.541, 1.009, 5.019], [7.508, 8.941, 8.944]], "Sn": [[10.233, 10.466, 5.37], [6.436, 8.665, 6.991], [3.924, 0.476, 1.743], [4.782, 3.291, 0.517], [9.503, 5.07, 2.268], [3.849, 3.341, 3.676], [8.266, 10.455, 2.883], [5.873, 5.23, 8.644], [11.015, 6.756, 10.407], [5.732, 9.369, 10.036], [1.61, 1.915, 6.442], [2.429, 1.343, 9.476], [0.913, 9.714, 8.399], [3.192, 4.471, 7.129], [8.395, 7.191, 4.984], [6.909, 3.824, 5.884], [3.299, 6.998, 3.763], [2.021, 10.961, 3.901], [3.409, 7.364, 8.422], [9.743, 2.159, 2.791], [10.493, 2.862, 10.308]]}}, "run_times": ["melt and quench on the learned potential PET-MAD-S 1.6 (with VASP's single points, to correct its pressure), 6 runs (98 to 103 atoms): 2,133 to 4,025 s each on 16 vCPUs (AMD EPYC, Intel Xeon).", "r²SCAN+rVV10 relaxation in VASP, 6 runs (98 to 103 atoms): 447 to 2,060 s each on 16 vCPUs (AMD EPYC, Intel Xeon).", "r²SCAN response to a field in VASP, 4 runs (98 to 103 atoms): 1,270 to 2,429 s each on 16 vCPUs (AMD EPYC, Intel Xeon).", "r²SCAN+rVV10 force constants in VASP, 4 runs (98 to 103 atoms): 804 to 1,876 s each on 16 vCPUs (AMD EPYC, Intel Xeon).", "r²SCAN+rVV10 elastic constants in VASP, 6 runs (98 to 103 atoms): 1,126 to 2,425 s each on 16 vCPUs (AMD EPYC).", "HSE06 levels in VASP, 4 runs (98 to 103 atoms): 173 to 256 s each on 16 vCPUs (AMD EPYC, Intel Xeon).", "r²SCAN optical spectrum in VASP, 4 runs (98 to 103 atoms): 784 to 3,223 s each on 16 vCPUs (AMD EPYC)."]}